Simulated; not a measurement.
{"property": "capture of carriers at a defect's level", "host": "silicon", "formula": "Si", "space_group": "Fd-3m", "defect": "C on a site of Si next to Te on a site of Si", "symbol": "C_Si–Te_Si", "level": "(+1/0)", "series": ["Capture at the levels of C_Si–Te_Si in silicon", "Capture at the (+1/0) level of C_Si in silicon, alone and with a neighbouring defect", "Capture at the (+1/0) level of Te_Si in silicon, alone and with a neighbouring defect"], "method": "Every value is calculated by DFT, and not measured, in our plane-wave PAW DFT code. Each is under its method's name: the screened hybrid HSE06; DD-r²SCAN, which is r²SCAN with a share of 1/ε∞ = 0.089 of unscreened exact exchange; the middle-range hybrid HISS; or plain r²SCAN, whose gap is too narrow. The cell has 216 sites, on r²SCAN's lattice, with a shifted 2×2×2 k-mesh and smooth cutoffs centred on 390 eV (HSE06, DD-r²SCAN, HISS and r²SCAN). Each charge's start came from a search of many sites, shapes and spins in r²SCAN and HSE06, on an earlier build. HSE06 relaxed those starts. To find two states that a downhill path joins, one charge's structure is then given the other charge and relaxed. Each method relaxed both states at those spins, and followed each along the line through the minima, with closed shells kept unpolarised. Lower electronic states were searched for at both minima's structures, and not at the other points. The points take a looser SCF tolerance than the default, which moved a test's energy by under 0.2 meV. Where the carrier leaves its orbital on the defect, the difference of the two curves is extended as a straight line. Levels have Kumagai and Oba's correction (Phys. Rev. B 89, 195205), and count from that method's own band edges. Cross-sections follow Alkauskas, Yan and Van de Walle (Phys. Rev. B 90, 075202), on each method's anharmonic curves. All take HSE06's electron–phonon coupling with the bands within 26 meV of the edge, uncorrected for the cell's charge, and a point charge's Sommerfeld factor at HSE06's harmonic mean mass. That analysis is by our own code. There is no spin–orbit coupling, dispersion term, vibrational entropy or narrowing of the gap by vibrations.", "lab_check": {"result": "This kind missed most of the marks that were set before it was compared with measurements. Only its levels passed. The figures are HSE06's, mostly for Si, Ge and GaN, and no gate oxide or silicon nitride was checked.", "levels": "Passed in HSE06 and DD-r²SCAN, and missed in the other two. 55 of 57 were found, and missed by 0.13 eV on average (10% of the gap), and by up to 0.67. DD-r²SCAN's missed by 0.13, HISS's by 0.18 and r²SCAN's by 0.28. Differences within a host missed by 0.14 eV, which is 90% of their mean size, though those over 0.2 eV had the right sign in 93% of pairs. The only three in oxides (Ga₂O₃ and ZnO) were all about 0.4 eV too shallow (34 to 71% of their depth). HSE06's gaps of GaN and AlN are 8% too narrow, and the other hybrids' 5 to 16% too wide. Oxides' gaps may be further off.", "relaxation_energies": "Missed. 20 were too large by 0.17 eV on average (53% of the measured mean), as an offset and not a factor, and the other hybrids' were larger still. In GaN about 0.07 eV of that comes from how the measured ones are defined. Changes within a host were good to 28%, and those over 0.1 eV had the right sign in 96% of pairs. Ten phonon energies were 37% too low, largely as they leave out the ions beyond the cell.", "light": "Missed. All 16 energies were too low, by 0.45 eV on average (17%; DD-r²SCAN's missed by 12% and HISS's by 11%) and by up to 1.3 in ZnO, though changes over 0.2 eV within a host all had the right sign. Ten widths in GaN were within 11% on average, but their order was unreliable.", "cross_sections": "Missed badly. 30 of 44 got a value. The 16 that release under three times their relaxation energy were off by a median factor of 10, and by up to 10⁵. The other 14 were off by a median factor of about 6,000, and by up to 10¹⁰ or more, nearly all too low, as were all 7 at attractive centres.", "barriers": "Missed. The cross-sections' own had a value for only 11, which missed by 0.02 eV on average, or as much as their size. Of the 16 classical barriers on the curves, 8 were under 0.1 eV, and the rest were 0.12 to 2.3 eV. So a high barrier or a small cross-section here doesn't show that the real capture is slow."}, "known_error": "A random sample, of 69 levels of 25 defects, was repeated in HSE06 in a cell about twice as large, at one k-point. In gaps over 2 eV the levels moved by 0.3% of the gap on average, the relaxation energies by 1.5% of their mean and the barriers by 5% of theirs. In narrower gaps those were 1.3%, 7% and 27%, the last mostly in a few cases. Cross-sections typically moved under twofold, but at worst by over 10⁵ (in Ge). By the later, fuller set of those repeats, about one in nine distances between the minima, and one in seven Huang–Rhys factors, moved by 10% or more. Searching 26 crossings in all coordinates changed their barriers by about 20% of their mean, and lowered 5 by over 0.1 eV. In a small cell, VASP's HSE06 repeated 172 sums of the two relaxation energies to 0.3% of their mean in the wider gaps, and to 0.5% in the narrower. In one more it ended in another electronic state, and was 55% higher. A barrier that rests on an extended curve is rough. Searching 61 defects again, with three times the random moves, found a lower state at 7 of their 183 stable charges (4%).", "definitions": "Q is the mass-weighted distance along the straight line from the higher charge's minimum (x = 0) to the lower's (x = 1). A charge's relaxation energy is its energy at the other's structure above its own minimum. Its phonon energy is from the cell's curvature along Q about that minimum, and its Huang–Rhys factor counts the phonons in its relaxation. A barrier on the curves is the least classical energy at which the two states meet, with the carrier at its band's edge. Tunnelling or a crossing off the line can make a real activation energy far lower, and a repulsive centre's field adds to it. Marcus's is (released − λ)²/4λ, for the mean relaxation energy λ, where the two are within twofold. A capture is inverted if it releases more than the final charge's relaxation energy. Light's energies are vertical ones, between the level and that band's edge. They're given where they lie in the gap and both charges keep the carrier on the defect, and don't show that it glows. A width is at half height, for a Gaussian. It takes one vibration along the line for all those in the cell, and so is narrower than they would give wherever soft and stiff ones both take part. A cross-section is for direct capture by many phonons alone, into one final structure, and is the coefficient over √(3kT/m), with the density-of-states mass. It leaves out capture through excited or hydrogen-like states, other vibrations, Auger capture and light, so a real one can be far larger. The carrier is taken to be in its band, though many oxides trap holes by themselves. A host's atom between the sites, with an empty site beside it, has sometimes just swung aside by about 1 Å, with its bonds whole. A small v is a vacancy.", "band_gap_eV": {"HSE06": 1.14, "DD-r²SCAN": 1.15, "HISS": 1.42, "r²SCAN": 0.77}, "level_above_valence_band_eV": {"HSE06": 0.52, "DD-r²SCAN": 0.53, "HISS": 0.81, "r²SCAN": 0.28}, "distance_between_the_minima_u½Å": {"HSE06": 0.9, "DD-r²SCAN": 0.87, "HISS": 0.97, "r²SCAN": 0.8}, "longest_move_of_an_atom_Å": {"HSE06": 0.08, "DD-r²SCAN": 0.08, "HISS": 0.07, "r²SCAN": 0.08}, "states": [{"charge": 1, "net_spin_μB": 1, "structure_in_HSE06": "One C lies 0.66 Å from a 4-fold site of Si, with 3 Si at 1.92 Å. One Te lies on a 4-fold site of Si, with 3 Si at 2.58 Å and 1 C at 2.97 Å. Those two atoms are 2.97 Å apart.", "relaxation_energy_eV": {"HSE06": 0.12, "DD-r²SCAN": 0.12, "HISS": 0.16, "r²SCAN": 0.09}, "phonon_energy_meV": {"HSE06": 34, "DD-r²SCAN": 35, "HISS": 36, "r²SCAN": 34}, "Huang_Rhys_factor": {"HSE06": 3.4, "DD-r²SCAN": 3.3, "HISS": 4.3, "r²SCAN": 2.7}}, {"charge": 0, "net_spin_μB": 0, "structure_in_HSE06": "One C lies 0.74 Å from a 4-fold site of Si, with 3 Si at 1.86 Å. One Te lies on a 4-fold site of Si, with 3 Si at 2.57 Å and 1 C at 3.07 Å. Those two atoms are 3.07 Å apart.", "relaxation_energy_eV": {"HSE06": 0.12, "DD-r²SCAN": 0.12, "HISS": 0.16, "r²SCAN": 0.09}, "phonon_energy_meV": {"HSE06": 36, "DD-r²SCAN": 37, "HISS": 39, "r²SCAN": 36}, "Huang_Rhys_factor": {"HSE06": 3.3, "DD-r²SCAN": 3.1, "HISS": 4.1, "r²SCAN": 2.6}}], "electron_capture": {"reaction": "C_Si–Te_Si(+1) + e⁻ → C_Si–Te_Si(0)", "centre": "attractive", "energy_released_eV": {"HSE06": 0.62, "DD-r²SCAN": 0.62, "HISS": 0.62, "r²SCAN": 0.49}, "barrier_rests_on_an_extended_curve_in": "HSE06, DD-r²SCAN and r²SCAN", "barrier_on_the_curves_eV": {"HSE06": 0.72, "DD-r²SCAN": 0.8, "HISS": 0.41, "r²SCAN": 0.61}, "Marcus's_barrier_eV": {"HSE06": 0.52, "DD-r²SCAN": 0.55, "HISS": 0.33, "r²SCAN": 0.42}, "emitted_light_eV": {"HSE06": 0.5, "DD-r²SCAN": 0.51, "HISS": 0.46, "r²SCAN": 0.4}, "its_width_at_0_K_eV": {"HSE06": 0.15, "DD-r²SCAN": 0.15, "HISS": 0.18, "r²SCAN": 0.13}, "absorbed_light_that_frees_the_carrier_eV": {"HSE06": 0.74, "DD-r²SCAN": 0.74, "HISS": 0.77, "r²SCAN": 0.58}, "doubts_on_the_cross_section": "In HSE06 the capture releases over three times its relaxation energy, where one vibration gives far too little, and other routes usually take over. An attractive centre often captures much faster through its hydrogen-like states.", "direct_multiphonon_cross_section_at_300_K_cm²": {"HSE06": 7e-19, "DD-r²SCAN": 3.7e-19, "HISS": 3.3e-17, "r²SCAN": 8.6e-18}, "its_range_among_the_hybrids_in_decades": 2.0, "in_HSE06": {"coupling_eV_per_u½Å": 0.031, "coupling_taken_at": "C_Si–Te_Si(0)", "Sommerfeld_factor_at_300_K": 7.4, "coefficient_at_300_K_cm³_per_s": 1.5e-11, "cross_section_cm²": {"150 K": 1.1e-19, "450 K": 4e-18}, "its_activation_energy_near_300_K_eV": 0.1}}, "hole_capture": {"reaction": "C_Si–Te_Si(0) + h⁺ → C_Si–Te_Si(+1)", "centre": "neutral", "energy_released_eV": {"HSE06": 0.52, "DD-r²SCAN": 0.53, "HISS": 0.81, "r²SCAN": 0.28}, "barrier_rests_on_an_extended_curve_in": "DD-r²SCAN", "barrier_on_the_curves_eV": {"HSE06": 0.48, "DD-r²SCAN": 0.48, "HISS": 1.02, "r²SCAN": 0.12}, "Marcus's_barrier_eV": {"HSE06": 0.33, "DD-r²SCAN": 0.36, "HISS": 0.67, "r²SCAN": 0.1}, "emitted_light_eV": {"HSE06": 0.4, "DD-r²SCAN": 0.41, "HISS": 0.65, "r²SCAN": 0.19}, "its_width_at_0_K_eV": {"HSE06": 0.15, "DD-r²SCAN": 0.15, "HISS": 0.18, "r²SCAN": 0.13}, "absorbed_light_that_frees_the_carrier_eV": {"HSE06": 0.64, "DD-r²SCAN": 0.64, "HISS": 0.97, "r²SCAN": 0.38}, "doubts_on_the_cross_section": "In HSE06 the capture releases over three times its relaxation energy, where one vibration gives far too little, and other routes usually take over.", "direct_multiphonon_cross_section_at_300_K_cm²": {"HSE06": 9.2e-18, "DD-r²SCAN": 6.5e-18, "HISS": 1.6e-20, "r²SCAN": 1.9e-15}, "its_range_among_the_hybrids_in_decades": 2.8, "in_HSE06": {"coupling_eV_per_u½Å": 0.034, "coupling_taken_at": "C_Si–Te_Si(+1)", "Sommerfeld_factor_at_300_K": 1.0, "coefficient_at_300_K_cm³_per_s": 1.4e-10, "cross_section_cm²": {"150 K": 2.9e-18, "450 K": 2.8e-17}, "its_activation_energy_near_300_K_eV": 0.06}}, "agreement_between_methods": {"the_level_lies": {"in the gap's lower half": "HSE06, DD-r²SCAN and r²SCAN", "in the gap's upper half": "HISS"}, "the_lower_barrier_on_the_curves_is": {"the hole's": "HSE06, DD-r²SCAN and r²SCAN", "the electron's": "HISS"}, "the_electron's_capture_is": {"inverted": "HSE06, DD-r²SCAN, HISS and r²SCAN"}, "the_hole's_capture_is": {"inverted": "HSE06, DD-r²SCAN, HISS and r²SCAN"}, "range_of_λ_among_the_hybrids_as_percent_of_its_mean": 31}, "atoms_in_HSE06": {"orbital_that_takes_the_carrier": "By Löwdin's projections at x = 0.5 and one k-point, which can make like atoms differ, it has 50% on C1 (mostly p) and 6% on Te1 (mostly p), and 5% on the half of the atoms that is furthest from the defect.", "bonds_and_near_distances_that_change_most_Å_from_+1_to_0": ["Si3–C1 1.920 → 1.863", "Si2–C1 1.920 → 1.863", "Si1–C1 1.920 → 1.863", "Si9–Si2 2.361 → 2.341", "Si3–Si8 2.361 → 2.341", "Si7–Si1 2.361 → 2.341"], "columns": "atom | place at x = 0, in Å from the defect's middle | move to x = 1, in Å | moments at x = 0 and 1, in μB", "nearest_atoms": ["C1 | -0.86 0.86 -0.86 | -0.05 0.05 -0.05 | 0.49 0.00", "Te1 | 0.86 -0.86 0.86 | 0.01 -0.01 0.01 | 0.07 0.00", "Si1 | -1.75 1.75 0.59 | 0.01 -0.01 -0.06 | 0.04 0.00", "Si2 | 0.59 1.75 -1.75 | -0.06 -0.01 0.01 | 0.04 0.00", "Si3 | -1.75 -0.59 -1.75 | 0.01 0.06 0.01 | 0.04 0.00", "Si4 | 2.39 -2.39 -0.54 | 0.01 -0.01 0.01 | 0.01 0.00", "Si5 | 2.39 0.54 2.39 | 0.01 -0.01 0.01 | 0.01 0.00", "Si6 | -0.54 -2.39 2.39 | 0.01 -0.01 0.01 | 0.01 0.00", "Si7 | -3.22 3.22 -0.52 | 0.00 0.00 0.02 | 0.03 0.00", "Si8 | -3.22 0.52 -3.22 | 0.00 -0.02 0.00 | 0.03 0.00", "Si9 | -0.52 3.22 -3.22 | 0.02 0.01 0.00 | 0.03 0.00"]}, "curves_in_HSE06": {"columns": "x | Q in u½Å | the cell's energy in eV above its own minimum, of C_Si–Te_Si(+1) | of C_Si–Te_Si(0). Brackets mark a point that the curve leaves out, as one charge's electrons are changing their state there or before it, and a dash one that wasn't obtained.", "points": ["-5.35 | -4.81 | 2.539 | (3.206)", "-3.75 | -3.37 | 1.367 | (2.067)", "-2.36 | -2.12 | 0.578 | 1.158", "-1.10 | -0.99 | 0.132 | 0.496", "0.00 | 0.00 | 0.000 | 0.121", "0.25 | 0.22 | 0.007 | 0.070", "0.50 | 0.45 | 0.029 | 0.031", "0.75 | 0.67 | 0.066 | 0.008", "1.00 | 0.90 | 0.119 | 0.000", "2.06 | 1.85 | 0.517 | 0.152", "3.08 | 2.77 | 1.180 | 0.619", "4.07 | 3.66 | (2.085) | 1.416", "5.09 | 4.58 | – | 2.613"]}, "host_crystal": {"primitive_cell_Å": ["0.0000 2.7221 -2.7221", "-2.7221 -2.7221 0.0000", "0.0000 2.7221 2.7221"], "supercell_matrix": [[-3, -6, -3], [-3, 0, 3], [-3, 0, -3]], "nearest_image_Å": 16.3, "means_over_directions_in_HSE06": {"optical_permittivity": 11.22, "static_permittivity": 11.2}, "masses_of_one_band_and_valley_in_HSE06": {"electron": {"density_of_states": 0.32, "harmonic_mean": 0.26}, "hole": {"density_of_states": 0.57, "harmonic_mean": 0.22}}}, "run_times": ["HSE06 relaxation and search for lower electronic states in our DFT code, 3 runs (216 atoms): 36 to 47 s each on one H100.", "HSE06 in our DFT code: both charges' relaxations, the points of both curves, and the searches for lower electronic states (216 atoms): 406 s on one H100.", "HSE06 relaxation of the perfect supercell, and band edges in the primitive cell, in our DFT code (216 atoms): 16 s on one H200.", "HSE06 electron–phonon couplings with the band edges in our DFT code (216 atoms): 358 s on one H100.", "DD-r²SCAN in our DFT code: both charges' relaxations, the points of both curves, and the searches for lower electronic states (216 atoms): 542 s on one H100.", "DD-r²SCAN relaxation of the perfect supercell, and band edges in the primitive cell, in our DFT code (216 atoms): 20 s on one H200.", "HISS in our DFT code: both charges' relaxations, the points of both curves, and the searches for lower electronic states (216 atoms): 436 s on one H100.", "HISS relaxation of the perfect supercell, and band edges in the primitive cell, in our DFT code (216 atoms): 29 s on one H200.", "r²SCAN in our DFT code: both charges' relaxations, the points of both curves, and the searches for lower electronic states (216 atoms): 2,795 s on 32 vCPUs (AMD EPYC 9755).", "r²SCAN relaxation of the perfect supercell, and band edges in the primitive cell, in our DFT code (216 atoms): 44 s on 32 vCPUs (AMD EPYC)."]}